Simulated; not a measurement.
{"formula": "ZrTiAs2", "space_group": "P-6m2", "property": "plasma frequency and Fermi velocity", "method": {"name": "r²SCAN", "program": "The DFT code and BoltzTraP2 26.3.1", "known_error": "In our tests on 28 metals, its plasma frequencies missed the measured ones by 13% in the median and were mostly too high, most of all in the magnets Fe and FeSn, at 1.7 and 2.6 times the measured."}, "notes": ["BoltzTraP2 interpolated the bands from 325 irreducible k-points. The sums over the Fermi surface are at 300 K, without spin–orbit coupling. The plasma frequency is Drude's, unscreened. All electrons are taken to have one mean free path λ, which isn't calculated. Correlations that make electrons heavier are left out."], "values": {"plasma_frequency_eV": 2.44, "rms_fermi_velocity_1e5_m_per_s": 3.17, "resistivity_times_mean_free_path_1e-16_ohm_m2": 28.1, "lowest_plasma_frequency_eV": 1.88, "highest_plasma_frequency_eV": 2.67, "resistivity_times_mean_free_path_along_best_axis_1e-16_ohm_m2": 24.5, "resistivity_times_mean_free_path_along_worst_axis_1e-16_ohm_m2": 40.0}, "structure": {"cell": {"a": 3.741, "c": 12.456}, "sites": [["Zr", "2g", 0, 0, 0.3605], ["Ti", "2h", "1/3", "2/3", 0.1264], ["As", "1a", 0, 0, 0], ["As", "1d", "1/3", "2/3", 0.5], ["As", "2i", "2/3", "1/3", 0.2338]], "relaxed_in": "r²SCAN", "starting_structure": "a calculated one from the Open Quantum Materials Database"}, "ground_state": {"method": "r²SCAN", "program": "dft", "energy_above_hull_meV_per_atom": 10, "magnetic_order": "none"}, "notes_on_the_results": {"notes": ["The plasma frequency is 2.67 eV in the ab plane and 1.88 along c, with a root mean square of 2.44. On their own k-mesh, these sums have 0.43 states per eV and atom at the Fermi level.", "The resistivity times λ is 24.5 × 10⁻¹⁶ Ω m² in the ab plane and 40.0 along c, with a harmonic mean of 28.1."]}, "run_times": {"this_property": ["r²SCAN single point with band energies, 2 runs (8 atoms, 484 k-points): 38 s (bands at 60 k-points) and 53 s (bands at 144 k-points) on 4 vCPUs (Intel Xeon).", "r²SCAN single point with band energies, 3 runs (8 atoms, 484 k-points): from 15 s to 25 s (both of those: bands at 320 k-points) on 16 vCPUs, summing to 64 s.", "BoltzTraP2, band interpolation and Boltzmann transport, 3 runs (8 atoms, 9 bands): from 3 s (60 irreducible k-points) to 4 s (325 irreducible k-points) on 4 vCPUs (AMD EPYC), summing to 11 s.", "Together these used 24 vCPU-minutes."]}}